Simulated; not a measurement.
{"formula": "RbPuO4", "space_group": "P2_1/c", "property": "Bader charges", "method": {"name": "r²SCAN+U (U = 1 eV on Pu), with Bader's analysis of the density", "program": "our DFT code", "known_error": "In our tests on over 100 crystals, our DFT code's and VASP's mean charges of an element differed by 0.01 e in the median, and by about 0.3 e at most, in perchlorates, where our DFT code's match a calculation with all the electrons."}, "notes": ["Sites are numbered by element in the order of the structure's list, and are given only where an element's atoms differ by 0.05 e or more.", "A Bader charge is not an oxidation state: in a salt it's usually smaller, and in an alloy it also counts how the atoms share the space.", "Our own script averages the atoms' charges, and gives any maximum of the density on a bond between two like atoms of a non-metal or metalloid to those atoms.", "The values leave out spin–orbit coupling.", "The remaining notes are on the crystal's structure and ground state.", "With spin–orbit coupling a gap in r²SCAN+U is usually too narrow, so it needn't be nearer the real one than the gap without.", "r²SCAN+U can choose the wrong magnetic order, or give one to a crystal that really has none."], "caution": "The crystal's structure or ground state is in some doubt; see the notes after the results.", "values": {"mean_charges_e": {"Rb": 0.9, "Pu": 2.79, "O": -0.92}, "charges_of_unlike_sites_e": {"O1": -0.98, "O2": -0.98, "O3": -0.87, "O4": -0.86}, "mean_basin_volumes_Å3": {"Rb": 25.3, "Pu": 13.6, "O": 15.7}}, "structure": {"cell": {"a": 6.103, "b": 8.124, "c": 8.203, "beta": 91.08}, "sites": [["Rb", "4e", 0.4831, 0.2041, 0.2468], ["Pu", "2a", 0, 0, 0], ["Pu", "2c", 0, 0, 0.5], ["O", "4e", 0.0933, 0.5197, 0.2273], ["O", "4e", 0.1121, 0.2248, 0.0037], ["O", "4e", 0.2719, 0.5718, 0.5517], ["O", "4e", 0.273, 0.5543, 0.9399]], "relaxed_in": "r²SCAN+U (U = 1 eV on Pu)", "starting_structure": "a guess, made by putting other elements into another crystal's structure, and relaxing or resizing it with learned potentials"}, "ground_state": {"method": "r²SCAN+U", "program": "our DFT code", "energy_above_hull_meV_per_atom": 12, "magnetic_order": "ferrimagnetic"}, "notes_on_the_results": {"notes": ["The remaining notes are on the crystal's structure and ground state.", "The ground state's moments on plutonium are the spins alone, without the orbital moments that spin–orbit coupling brings. The real moments on plutonium, and their order, may be quite different, or they may vanish.", "Its opposed Pu moments are equal, as in an antiferromagnet, and it counts as ferrimagnetic only because no symmetry relates their sites."]}, "run_times": {"this_property": ["Our DFT code, r²SCAN+U single point with Bader charges (24 atoms, 120 k-points, spin-polarised): 87 s on 16 vCPUs (AMD EPYC)."]}}